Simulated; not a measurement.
{"formula": "MnOSe", "space_group": "Pnma", "property": "a calculation that gave no result", "of": {"calculation": "magnetocrystalline anisotropy", "settings": {"functional": "r2SCAN", "self-consistent": false}}, "method": {"name": "magnetocrystalline anisotropy, for the crystal as relaxed in r²SCAN+rVV10", "program": "dft"}, "notes": ["The remaining notes are on the crystal's structure and ground state.", "Without a U, the gap in r²SCAN+rVV10 of a compound with moments on an open d shell can be several times too narrow.", "r²SCAN+rVV10 can choose the wrong magnetic order, or give one to a crystal that really has none."], "caution": "The crystal's structure or ground state is in some doubt; see the notes after the results.", "structure": {"cell": {"a": 5.494, "b": 3.168, "c": 10.77}, "sites": [["Mn", "4c", 0.2161, 0.25, 0.0003], ["O", "4c", 0.4161, 0.25, 0.5848], ["Se", "4c", 0.0784, 0.25, 0.3641]], "relaxed_in": "r²SCAN+rVV10", "starting_structure": "a calculated one from the Alexandria database"}, "ground_state": {"method": "r²SCAN+rVV10", "program": "dft", "energy_above_hull_meV_per_atom": 141, "magnetic_order": "antiferromagnetic"}, "notes_on_the_results": {"notes": ["The anisotropy is not settled, since the spins' response to spin–orbit coupling comes out unstable. An unstable response may be the method's fault, or the calculated collinear order may be no minimum.", "The remaining notes are on the crystal's structure and ground state.", "In its magnetic order, a distortion strains the crystal by up to 0.3%, which is averaged out in the structure that is given."]}, "run_times": {"this_calculation": ["r²SCAN single point with force-theorem magnetic anisotropy, stopped by an error, 3 runs (24 atoms, 70 k-points, spin-polarised): 98 s to 3.8 min each on 16 vCPUs (AMD EPYC), summing to 7.6 min."]}}